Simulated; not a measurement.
{"formula": "SrSn3S4", "space_group": "Pm", "property": "dielectric response", "method": {"name": "r²SCAN perturbation theory for the field, and r²SCAN+rVV10 finite displacements for the vibrations, at 0 K", "program": "dft", "known_error": "In our tests against measurements, in r²SCAN, electronic permittivities of main-group and closed-shell compounds were typically 4% too high (65 crystals), and static ones from 20 to 40 were 16% off (20, mostly measured at room temperature)."}, "notes": ["In our tests on crystals that have gaps under 1.5 eV and no Pb or Bi, the electronic permittivity was up to 40% off.", "The indices and the reflectance, at normal incidence, hold well below the gap and above the vibrations, and the polarisability is by Clausius and Mossotti's relation. A single permittivity is a mean over directions, and the single index and the reflectance follow from the mean electronic permittivity. The principal indices are listed lowest first, and the birefringence is their spread.", "Tensors have x along a and y in the plane of a and b, and a Born tensor is that of the atom at its site's listed position, with a row for each direction of the field. An element's sites are numbered in the structure's order.", "The listed frequencies are harmonic, at Γ and transverse, with each degenerate set given once. Stability away from Γ wasn't calculated.", "The static permittivity is for a cell that keeps its shape, so it leaves out any part from a piezoelectric strain.", "The values leave out spin–orbit coupling."], "caution": "Some of these results are doubtful; see the notes after them.", "values": {"static_permittivity": 29.9, "electronic_permittivity": 11.0, "ionic_permittivity": 18.9, "refractive_index": 3.31, "principal_refractive_indices": [3.11, 3.316, 3.497], "birefringence": 0.387, "reflectance_below_the_gap": 0.287, "electronic_polarisability_Å3_per_formula_unit": 36.5, "static_permittivity_tensor": [[23.3, 0, -6.1], [0, 33.0, 0], [-6.1, 0, 33.3]], "electronic_permittivity_tensor": [[10.9, 0, 0.39], [0, 12.2, 0], [0.39, 0, 9.8]], "born_charges_e": [{"site": "Sr", "mean": 2.83, "tensor": [[2.57, 0, 0.2], [0, 2.41, 0], [-0.04, 0, 3.51]]}, {"site": "Sn1", "mean": 3.68, "tensor": [[3.41, 0, -0.9], [0, 4.33, 0], [0.18, 0, 3.3]]}, {"site": "Sn2", "mean": 3.26, "tensor": [[2.96, 0, -0.29], [0, 4.01, 0], [-0.69, 0, 2.82]]}, {"site": "Sn3", "mean": 3.12, "tensor": [[2.72, 0, 1.07], [0, 3.56, 0], [0.41, 0, 3.09]]}, {"site": "S1", "mean": -3.34, "tensor": [[-3.22, 0, 0.34], [0, -4.12, 0], [0.29, 0, -2.68]]}, {"site": "S2", "mean": -3.43, "tensor": [[-3.52, 0, 0.41], [0, -4.4, 0], [0.36, 0, -2.38]]}, {"site": "S3", "mean": -2.88, "tensor": [[-2.22, 0, 0.04], [0, -2.0, 0], [0.17, 0, -4.41]]}, {"site": "S4", "mean": -3.25, "tensor": [[-2.7, 0, -0.87], [0, -3.79, 0], [-0.7, 0, -3.25]]}], "infrared_active_frequencies_cm-1": [46, 48, 57, 58, 70, 73, 82, 95, 123, 157, 164, 177, 200, 201, 204, 209, 216, 219, 228, 248, 306], "permittivity_that_each_adds": [0.0, 0.17, 3.28, 0.39, 0.12, 1.57, 0.12, 0.42, 0.24, 2.28, 6.0, 0.27, 2.05, 0.03, 0.12, 0.1, 0.55, 0.35, 0.13, 0.64, 0.05], "other_optical_frequencies_cm-1": [], "highest_polar_longitudinal_frequency_cm-1": 313}, "structure": {"cell": {"a": 4.332, "b": 4.044, "c": 11.374, "beta": 92.04}, "sites": [["Sr", "1a", 0, 0, 0], ["Sn", "1a", 0.2075, 0, 0.5103], ["Sn", "1b", 0.5227, 0.5, 0.7302], ["Sn", "1b", 0.7185, 0.5, 0.2417], ["S", "1a", 0.3308, 0, 0.2518], ["S", "1a", 0.9171, 0, 0.7372], ["S", "1b", 0.4901, 0.5, 0.956], ["S", "1b", 0.8238, 0.5, 0.4628]], "relaxed_in": "r²SCAN+rVV10", "starting_structure": "a calculated one from the Open Quantum Materials Database"}, "ground_state": {"method": "r²SCAN+rVV10", "program": "dft", "energy_above_hull_meV_per_atom": 32, "magnetic_order": "none"}, "notes_on_the_results": {"notes": ["The least direct gap is only 0.93 eV in r²SCAN+rVV10, whose gaps are usually too narrow, so the electronic permittivity and the figures that grow with it may be too large. In our tests r²SCAN's ε∞ was 7% above measurement in GaAs, but 29% in Cu₂O, whose band edge has d states.", "Of the 18.9 that the ions add to the mean permittivity, 6.00 comes from the vibration at 164 cm⁻¹ (kinetic energy 80% S and 19% Sn), 3.28 from that at 57 cm⁻¹ (79% Sn and 16% S) and 2.28 from that at 157 cm⁻¹ (82% S and 14% Sn). The lowest vibration that adds 0.1 or more is at 48 cm⁻¹ (47% Sn, 32% Sr and 21% S), and adds 0.17. The polar vibrations' mean frequency, weighted by what each adds and taken over inverse squares, is 97 cm⁻¹.", "The lowest optical vibration's kinetic energy is 61% Sn, 20% S and 19% Sr, and the highest one's 85% S and 14% Sn.", "The remaining notes are on the crystal's structure and ground state.", "At its size, the gap in r²SCAN+rVV10 is typically 20 to 40% too narrow, by our tests, and can be under half the real one."]}, "run_times": {"this_property": ["r²SCAN+rVV10 finite-difference Γ-point phonons with their ground state (8 atoms, 120 k-points): 2.1 min on 16 vCPUs (AMD EPYC).", "r²SCAN DFPT permittivity and Born charges with their ground state (8 atoms, 120 k-points, 360-point k-mesh for the density and further k-points of its own for the field's response): 6 s on one H100 GPU.", "Together these used 33 vCPU-minutes and 6 s of an H100."]}}